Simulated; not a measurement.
{"formula": "MnRuIr4", "space_group": "Pmmm", "property": "magnetic moments under pressure", "method": {"name": "r²SCAN, from cells of slightly less and more volume with the shape and atoms relaxed, at 0 K", "program": "dft", "known_error": "In our tests of r²SCAN on three strongly magnetic metals, the net moment's fall with pressure was within 12% of the measured one in two of them, but three times too small in YFe₂, and in 29 crystals whose d ln m/d ln V was 1 or more, another meta-GGA found no magnetic order in half, and typically differed by a factor of two in the rest."}, "notes": ["The values leave out spin–orbit coupling.", "The remaining notes are on the crystal's structure and ground state.", "r²SCAN can give a metal moments that are too large, or that the real one lacks, and can choose the wrong order."], "structure": {"cell": {"a": 2.707, "b": 3.799, "c": 8.108}, "sites": [["Mn", "1a", 0, 0, 0], ["Ru", "1h", 0.5, 0.5, 0.5], ["Ir", "2q", 0, 0, 0.3346], ["Ir", "2t", 0.5, 0.5, 0.1638]], "relaxed_in": "r²SCAN", "starting_structure": "a calculated one from the Alexandria database"}, "values": {"log_moment_slope_with_log_volume": 1.33, "hydrostatic_bulk_modulus_GPa": 306}, "ground_state": {"method": "r²SCAN", "program": "dft", "energy_above_hull_meV_per_atom": 52, "magnetic_order": "antiferromagnetic"}, "notes_on_the_results": {"notes": ["With 2% less and more volume (steps of 0.02 in ln V), and the shape and atoms relaxed, in the same magnetic order, the pressure changes by +6.43 and −5.81 GPa, which is a bulk modulus of 306 GPa. Each 1% of volume changes a by 0.32%, b by 0.33% and c by 0.35%.", "The integral of the spin density's size, which is 0.71 μB per atom, changes by −2.71% when squeezed and by +2.60% when stretched, so d ln m/d ln V is 1.33."]}, "run_times": {"this_property": ["r²SCAN relaxation in a fixed cell, 6 runs (12 atoms, 486 k-points, spin-polarised): from 23 s (1 step) to 78 s (3 steps) on 16 vCPUs (Intel Xeon), summing to 5.7 min."]}}